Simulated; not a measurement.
{"formula": "LaIr2GeP", "space_group": "P4/nmm", "property": "Mössbauer parameters", "of": {"nucleus": "193Ir"}, "method": {"name": "r²SCAN", "program": "dft", "known_error": "These runs use's own PAW data, which differ from the ground state's."}, "notes": ["Spin–orbit coupling is left out, which can move the gradients at and beside Ir. In our tests it moved some heavy elements' by next to nothing, and Bi's in Bi₂Se₃ by over half."], "values": {"sites": {"Ir1": {"isomer_shift_mm_per_s": -0.93, "quadrupole_splitting_mm_per_s": -1.79, "Vzz_1e21_V_per_m2": -11.6, "asymmetry": 0, "Vzz_axis": "along c"}, "Ir2": {"isomer_shift_mm_per_s": 0.59, "quadrupole_splitting_mm_per_s": -0.58, "Vzz_1e21_V_per_m2": -3.74, "asymmetry": 0, "Vzz_axis": "along c (towards a neighbouring P)"}}, "mean_isomer_shift_mm_per_s": -0.17}, "structure": {"origin_choice": 2, "cell": {"a": 4.175, "c": 10.124}, "sites": [["La", "2c", 0.25, 0.25, 0.2509], ["Ir", "2a", 0.75, 0.25, 0], ["Ir", "2c", 0.25, 0.25, 0.639], ["Ge", "2b", 0.75, 0.25, 0.5], ["P", "2c", 0.25, 0.25, 0.8677]], "relaxed_in": "r²SCAN", "starting_structure": "a calculated one from the Open Quantum Materials Database"}, "ground_state": {"method": "r²SCAN", "program": "dft", "energy_above_hull_meV_per_atom": 35, "magnetic_order": "none"}, "notes_on_the_results": {"notes": ["The parameters are for atoms at rest. Velocities are for the γ ray of 73 keV. The splitting has the sign of eQVzz, for the ground level's tabulated quadrupole moment Q of +751 mb (Stone, IAEA, INDC(NDS)-0833, 2021). A site's number counts its element's sites in the structure's order.", "By Löwdin's projections in the DFT code, Ir1's d orbitals hold 8.04 electrons, and dxy + dx²−y² − (dxz + dyz)/2 − dz² is −0.21, with z along the axis of Vzz; Ir2's d orbitals hold 8.09 electrons, and dxy + dx²−y² − (dxz + dyz)/2 − dz² is +0.03, with z along the axis of Vzz. These counts move charge from anions to cations, so they compare only between sites with like neighbours, and to about 0.03 electron. A positive imbalance makes Vzz more positive, but uneven p orbitals, which aren't counted, often outweigh it.", "The isomer shift is against Ir metal, from the density at the nucleus by a straight line that is fitted to the measured shifts of 7 sites. So few sites make the known error itself unsure, and five of them are complex ions, which we calculated in salts of our own choice."]}, "run_times": {"this_property": ["r²SCAN single point with electric field gradients (10 atoms, 2,250 k-points): 34 s on 4 vCPUs (AMD EPYC).", "r²SCAN single point with electric field gradients on a coarser k-mesh as a check (10 atoms, 1,024 k-points): 35 s on 4 vCPUs (Intel Xeon).", "r²SCAN single point (10 atoms, 486 k-points): 26 s on 4 vCPUs (AMD EPYC).", "Together these used 6.3 vCPU-minutes."]}}